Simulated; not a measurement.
{"formula": "CaPuO2I", "space_group": "P2_1/m", "property": "effective masses", "method": {"name": "r²SCAN without spin–orbit coupling or phonons, as the bare bands' conductivity masses, averaged over each edge's carriers at 300 K", "program": "The DFT code and BoltzTraP2 26.3.1"}, "notes": ["A carrier's mass is the harmonic mean over directions.", "The distance to the next band is the least at one k-point, among the states within 0.1 eV of the edge.", "The moments are held in their order, which a real crystal may have lost at 300 K. Another order, even of nearly the same energy, can halve or double a heavy mass.", "Values are capped at 50 mₑ. A heavier mass is only rough, and the interpolation's noise can make it far too light.", "In reality an actinide's 5f bands are much changed by spin–orbit coupling and by correlation, which are left out, so the figures for any edge that is made of them are only a rough guide.", "The remaining notes are on the crystal's structure and ground state.", "A partly filled 5f shell has several states in r²SCAN, and a calculation can end in one that is up to 0.1 eV per atom above the lowest, with another gap and another ranking of the magnetic orders.", "r²SCAN puts the filled 5f levels of plutonium too high and the empty ones too low, so the real gap may be much wider than r²SCAN's, as it was by 1.5 to 2 eV in our tests of three dioxides.", "With spin–orbit coupling a gap in r²SCAN is usually too narrow, so it needn't be nearer the real one than the gap without.", "r²SCAN can choose the wrong magnetic order, or give one to a crystal that really has none."], "caution": "Some of these results are doubtful; see the notes after them.", "values": {"electron_mass_mₑ": 5.9, "electron_masses_by_direction_mₑ": {"along b": 2.0, "at 2° from [10−1]": "over 50", "at 8° from [101]": "over 50"}, "electron_density_of_states_mass_mₑ": 7.9, "effective_density_of_conduction_states_at_300_K_per_cm3": 5.6e+20, "distance_to_the_next_conduction_band_of_its_spin_eV": 0.28, "hole_mass_mₑ": "over 50", "hole_masses_by_direction_mₑ": {"along b": 22, "at 2° from [10−1]": "over 50", "at 9° from [101]": "over 50"}, "hole_density_of_states_mass_mₑ": 29, "effective_density_of_valence_states_at_300_K_per_cm3": 4e+21, "distance_to_the_next_valence_band_of_its_spin_eV": 0.0}, "structure": {"cell": {"a": 7.09, "b": 4.236, "c": 7.947, "beta": 104.56}, "sites": [["Ca", "2e", 0.1332, 0.25, 0.4075], ["Pu", "2e", 0.1568, 0.25, 0.9059], ["O", "2e", 0.972, 0.25, 0.1085], ["O", "2e", 0.9917, 0.25, 0.6359], ["I", "2e", 0.5332, 0.25, 0.2631]], "relaxed_in": "r²SCAN", "starting_structure": "a calculated one from the Open Quantum Materials Database"}, "ground_state": {"method": "r²SCAN", "program": "dft", "energy_above_hull_meV_per_atom": 6, "magnetic_order": "antiferromagnetic"}, "notes_on_the_results": {"notes": ["Electrons: 1.97 mₑ along b, 5400 at 2° from [10−1] and 25000 at 8° from [101], with a harmonic mean of 5.91. Their density-of-states mass, with all bands and valleys, is 7.92 mₑ. At the edge's own wavevector, the next band of its spin lies 0.39 eV higher. Among the states within 0.1 eV of the edge, that vertical distance falls to about 0.28 eV.", "Holes: 21.5 mₑ along b, 320 at 2° from [10−1] and 1400 at 9° from [101], with a harmonic mean of 60. Their density-of-states mass, with all bands and valleys, is 29.2 mₑ. At the edge's own wavevector, the next band of its spin lies 0.08 eV lower. Among the states within 0.1 eV of the edge, that vertical distance falls to zero.", "The gap of these bands, 0.68 eV, is well under HSE06's, 3.00, so their edges may be other states than the real ones, or have other shapes.", "The magnetic cell is twice as large as the crystal's primitive cell. That folds the bands, so the next band can be the same one, brought from another wavevector.", "The remaining notes are on the crystal's structure and ground state.", "The ground state's moments on plutonium are the spins alone, without the orbital moments that spin–orbit coupling brings. The real moments on plutonium, and their order, may be quite different, or they may vanish."], "on_the_method": {"known_error": "We have no test on magnets or on bands as narrow as its electrons' and holes', whose masses depend strongly on the functional, and whose real carriers often hop as small polarons."}}, "run_times": {"this_property": ["r²SCAN single point with band energies, 5 runs (20 atoms, 96 k-points, spin-polarised): from 65 s (bands at 39 k-points) to 3.0 min (bands at 320 k-points) on 16 vCPUs (AMD EPYC), summing to 11 min.", "BoltzTraP2, band interpolation and Boltzmann transport (20 atoms, 14 bands, 338 irreducible k-points): 6 s on 4 vCPUs (AMD EPYC).", "Together these used 2.9 vCPU-hours."]}}